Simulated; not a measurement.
{"formula": "PtIn6Ge2O9", "space_group": "Fm-3m", "property": "spin–orbit splittings at the band edges", "method": {"name": "r²SCAN with spin–orbit coupling", "program": "dft", "known_error": "In our tests on 11 semiconductors with no atom heavier than tellurium, r²SCAN's split-off energies were typically 5% under the measured ones (in Carrier and Wei, arXiv:cond-mat/0403409), while its gaps are usually too narrow, and its spin splittings have had only one test against measurement (Sakano et al., arXiv:1205.3005)."}, "notes": ["The bands, and so the gap, were made self-consistent with spin–orbit coupling, with no atom moved.", "The crystal has an inversion, which with time reversal keeps every level twofold, so no band's spins are split.", "The remaining notes are on the crystal's structure and ground state.", "The gap of an oxide of Zn, Cd, In or tetravalent Sn in r²SCAN is often half the real one."], "values": {"r²SCAN_gap_without_the_coupling_eV": 2.02, "r²SCAN_gap_with_the_coupling_eV": 1.93, "valence_top_at": "L", "conduction_bottom_at": "Γ", "valence_spin_splitting_meV": 0, "valence_spin_splitting_coefficient_α_eV_Å": 0, "conduction_spin_splitting_meV": 0, "conduction_spin_splitting_coefficient_α_eV_Å": 0}, "structure": {"cell": {"a": 10.1}, "sites": [["Pt", "4a", 0, 0, 0], ["In", "24e", 0.2615, 0, 0], ["Ge", "8c", 0.25, 0.25, 0.25], ["O", "4b", 0.5, 0.5, 0.5], ["O", "32f", 0.3504, 0.3504, 0.3504]], "relaxed_in": "r²SCAN", "starting_structure": "a measured one from the Crystallography Open Database"}, "ground_state": {"method": "r²SCAN", "program": "dft", "energy_above_hull_meV_per_atom": 0, "magnetic_order": "none"}, "notes_on_the_results": {"notes": ["Without the coupling, neither edge is a threefold level that lies clear of the other bands, so no split-off energy is given."]}, "run_times": {"this_property": ["r²SCAN+SOC single point with band energies (18 atoms, 4×4×4 k-mesh, with a search for the band edges): 3.0 min on 16 vCPUs (AMD EPYC)."]}}